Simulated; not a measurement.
{"formula": "BaGeOF4", "space_group": "Pbcm", "property": "point defect", "of": {"defect": "Ge vacancy"}, "method": {"name": "r²SCAN supercell at one k-point, searched from several starting structures in PBEsol, corrected for its size, and set against HSE06's band edges", "program": "VASP 6.6.1, with our DFT code for the band edges and the permittivity, and pydefect 0.10.1 for the correction"}, "notes": ["Charges from +2 to −4 were calculated, in a supercell of 112 atoms whose images lie 10.7 Å apart. There, at one mean-value k-point, away from Γ, VASP relaxed 53 defect structures with PBEsol, and then, with r²SCAN, the best at each charge that the defect held. A relaxation stops, often at its first step in the second functional, once it is predicted to gain under 4 meV more in the first or 8 meV in the second, and that gain is counted. One that runs out of steps may have up to 50 meV left. The size correction (after Kumagai and Oba) uses a static permittivity of 8.7 to 11.4 by axis.", "Only the nearest neighbours are listed, so longer bonds may be left out.", "The remaining notes are on the crystal's structure and ground state.", "The gap of a halide in r²SCAN is typically 25 to 35% too narrow, by our tests."], "caution": "Some of these results are doubtful; see the notes after them.", "values": {"stable_charges": null, "transition_levels": null, "formation_energy_with_fermi_level_at_valence_band_top_eV": null, "formation_energy_with_fermi_level_in_mid_gap_eV": null}, "structure": {"cell": {"a": 5.304, "b": 13.34, "c": 5.34}, "sites": [["Ba", "4d", 0.2362, 0.1008, 0.25], ["Ge", "4d", 0.1994, 0.8234, 0.25], ["O", "4c", 0.941, 0.25, 0], ["F", "4d", 0.0809, 0.4093, 0.25], ["F", "4d", 0.4902, 0.2689, 0.25], ["F", "8e", 0.321, 0.5837, 0.517]], "relaxed_in": "r²SCAN", "starting_structure": "a guess, made by putting other elements into another crystal's structure, and relaxing or resizing it with learned potentials"}, "ground_state": {"method": "r²SCAN", "program": "our DFT code", "energy_above_hull_meV_per_atom": 0, "magnetic_order": "none"}, "notes_on_the_results": {"notes": ["The band edges are HSE06's, by our DFT code, 6.3 eV apart. Aligned by the mean electrostatic potential, HSE06's valence-band top lies 0.88 eV below r²SCAN's, and its conduction-band bottom 0.40 eV above r²SCAN's, whose gap is 5.00 eV with the supercell's settings. Unless it is said below, a deep level stays put while those edges move, so its depth changes by that edge's shift.", "The defect's levels aren't settled, since at a charge of −2 a run didn't finish or didn't settle.", "The study goes on without counting those runs of the defect, so none of the numbers below is settled. As the Fermi level rises through the gap, the defect's charge goes from +1 to −1, then −3, then −4. (+1/−1) lies 2.44 eV above the valence-band top and 3.84 eV below the conduction-band bottom. It takes more than one electron at once (negative U), and there the charge 0 lies 0.32 eV higher. (−1/−3) lies 2.62 eV above the valence-band top and 3.66 eV below the conduction-band bottom. It takes more than one electron at once (negative U), and there the charge −2 lies 0.24 eV higher. (−3/−4) lies 3.53 eV above the valence-band top and 2.75 eV below the conduction-band bottom.", "At a charge of −4, its 4 nearest F (at first 1.80 to 1.88 Å away) move by 0.4 to 0.7 Å outwards, and its 2 nearest O (at first 1.81 Å away) move about 0.25 Å outwards. At a charge of −3, with one unpaired electron and 88% of the atoms' spin on two O, its 4 nearest F (at first 1.80 to 1.88 Å away) move by 0.4 to 0.7 Å outwards, and its 2 nearest O (at first 1.81 Å away) move about 0.2 Å outwards. At a charge of −1, with one unpaired electron and 94% of the atoms' spin on two O, one O atom nearby moves 1.6 Å, and then has 1 O at 1.33 Å. At a charge of +1, with one unpaired electron and 72% of the atoms' spin on two O, one F atom nearby moves 2.9 Å, into the empty site, and then has 1 Ge at 1.82 Å, and two O have formed a bond of 1.23 Å.", "Formation energy, not settled: 5.83 eV with the Fermi level in mid-gap (5.13 eV at the valence-band top and −6.33 eV at the conduction-band bottom), under the conditions of growth that favour the defect most, with a chemical potential, counted from the element at 0 K, of −3.47 eV for Ge, in equilibrium with O₂ gas at 1000 K and 1 bar, solid BaF₂ from the Materials Project and solid BaGeF₆ from the Materials Project. Under the conditions that favour it least, it costs 3.47 eV more. Where the energy is below zero, the defect would form until it had moved the Fermi level.", "At a charge of −1 the defect can capture an electron from the conduction-band bottom, which frees 3.42 eV. Its luminescence isn't settled, since its levels aren't, so these numbers are only for information. The atoms then rearrange, by 15.7 amu^½ Å in mass-weighted distance, and give 2.31 eV to phonons, so the emission peaks at 1.11 eV. Of that relaxation, 0.49 eV is the correction for the cell's size, mostly for the ions' polarisation beyond it. The motion and its forces are only those within the cell. An atom moves by 1.5 Å or more, so that distance is too long if a like site lies nearer. By the forces that set off that motion, the phonons' mean energy is 60 meV, and so the Huang–Rhys factor is 38. That makes the band 0.88 eV wide at half its height in the cold, and 0.97 eV at 300 K. The two states' parabolas cross 0.13 eV up, which is the classical barrier to capture without light. Any error in HSE06's gap passes into these energies. This capture is at the level (−1/−2), 2.86 eV above the valence-band top and 3.42 eV below the conduction-band bottom. That isn't among the levels above, since the state at a charge of −2 misses being stable by 0.24 eV where it comes nearest. In that state, one F atom nearby moves 1.1 Å, and then has 1 O at 1.44 Å, while one other F atom moves 0.6 Å away from the site.", "At a charge of +2, 0 and −2 at least one starting structure didn't settle, or rearranged the whole cell, and is left out. At a charge of −2 or above, the vacancy's holes can bond the anions around it in many ways. So further starting structures brought those anions together, or moved one towards the empty site. The most promising new structures, if any, were also relaxed in r²SCAN, and count where it finds them clearly lower. A still lower one isn't ruled out."], "on_the_method": {"known_error": "This sort of defect wasn't checked systematically, but donors' levels deeper than 0.1 eV were 0.4 eV from measured ones on average, and anion vacancies' 0.6 eV; formation energies were 0.5 eV off for Schottky and Frenkel pairs, nearly all in halides, and a like calculation of neutral oxygen vacancies was 0.8 eV off."}}, "run_times": {"this_property": ["Our DFT code, r²SCAN single point (28 atoms, 36 k-points): 16 s on 4 vCPUs (AMD EPYC).", "Our DFT code, HSE06 single point with band energies (28 atoms, 18 k-points, bands at 2 k-points): 96 s on 16 vCPUs (Intel Xeon).", "Our DFT code, r²SCAN single point with band energies (28 atoms, 64 k-points, bands at 4 k-points): 31 s on 4 vCPUs (AMD EPYC).", "Our DFT code, r²SCAN DFPT Γ-point phonons, permittivity and Born charges with their ground state (28 atoms, 36 k-points, further k-points of its own for the field's response): 82 s on 16 vCPUs (Intel Xeon).", "pydefect, finite-size charge corrections, 44 runs: 2 to 3 s each on 4 vCPUs, summing to 1.8 min.", "Its runs, timed or not, include those on the perfect crystal, and any on an element, but not those behind its hull of competing phases."]}}